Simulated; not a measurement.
{"formula": "La2MgPd3Ge4", "space_group": "P-4m2", "property": "optical response and colour of a metal", "method": {"name": "r²SCAN", "program": "dft", "known_error": "In our tests on 21 metals, its reflectance near 633 nm missed the measured one by 4 percentage points in the median, but by 19 to 28 in copper, TiN and AuAl₂, and in an earlier test by 38 in VN."}, "notes": ["The spectrum is that of independent particles, without local fields or spin–orbit coupling. The free electrons' damping isn't calculated, but taken as 0.1 eV. The transitions between bands are smeared by 0.1 eV, and their lifetimes, which would smooth peaks and dips, are left out.", "A reflectance is a flat surface's at normal incidence, and the colour is that of its mirror reflection in daylight. They and ε are means over polarisations. The film is free-standing and has that mean ε, and the sunlight is AM1.5G. The sphere is far smaller than the wavelength, and a value for a range is a mean over photon energy.", "r²SCAN misplaces the f levels of La, so the transitions from or to them are unreliable.", "The lowest plasmon is taken as the first energy at which ε₁ rises through zero with an ε₂ under 2, or under 5 if that zero is sharp. The strongest peak of energy loss can lie far higher. Over 8 eV ε₁ often grazes zero, so the plasmon can be many eV wide, and another zero could have counted. Its energy hasn't been tested against measurement."], "values": {"unscreened_plasma_energy_of_free_electrons_eV": 4.48, "least_unscreened_plasma_energy_over_polarisations_eV": 3.2, "polarisation_of_plasmon_and_onset": "across c", "lowest_plasmon_eV": 13.48, "interband_onset_eV": null, "reflectance_percent": {"450 nm": 42, "550 nm": 45, "633 nm": 48, "650 nm": 48}, "permittivity_at_633_nm": {"ε1": -0.25, "ε2": 14}, "interband_ε2": {"0.5 eV": 52, "0.75 eV": 32, "1 eV": 22, "1.25 eV": 18, "1.5 eV": 15, "2 eV": 13, "3 eV": 11, "5 eV": 7.1}, "plasmonic_quality_−ε1/ε2_at_633_nm": 0.02, "colour_CIELAB": {"L*": 74, "a*": 0, "b*": 3, "C*": 3}, "sunlight_absorbed_by_an_opaque_piece_percent": 44, "daylight_through_a_10_nm_film_percent": 33, "width_of_hyperbolic_range_eV": 0.0, "absorption_of_a_small_sphere_in_water_um2_per_um3": {"400 to 700 nm": 19, "700 to 1350 nm": 8.0}, "mean_interband_ε2_from_800_to_2500_nm": 25}, "structure": {"cell": {"a": 4.332, "c": 10.688}, "sites": [["La", "2g", 0, 0.5, 0.2592], ["Mg", "1a", 0, 0, 0], ["Pd", "1b", 0.5, 0.5, 0], ["Pd", "2g", 0, 0.5, 0.6212], ["Ge", "1c", 0.5, 0.5, 0.5], ["Ge", "1d", 0, 0, 0.5], ["Ge", "2g", 0, 0.5, 0.855]], "relaxed_in": "r²SCAN", "starting_structure": "a calculated one from the Alexandria database"}, "ground_state": {"method": "r²SCAN", "program": "dft", "energy_above_hull_meV_per_atom": 19, "magnetic_order": "none"}, "notes_on_the_results": {"notes": ["The free electrons' plasma energy is 4.48 eV (5.0 across c and 3.2 along c). The plasmon is given for light polarised across c, where the crystal conducts best. That polarisation's ε₁ first rises through zero at 2.18 eV, but with an ε₂ of 13 that is too damped to count as a plasmon. The lowest zero that is sharp, or has little loss, is the plasmon at 13.48 eV.", "For light polarised across c, the ε₂ of the transitions between bands is already over 1 at 0.3 eV, the lowest energy that is looked at, so no onset is given. A clear window, in which it stays under 1 just above the plasmon, is looked for only where the plasmon lies under 5 eV.", "At 633 nm, by axis, ε is −0.78 + 15i across c and 0.81 + 13i along c. Depending on the polarisation, it reflects 50% across c and 45% along c, a contrast of 5 points.", "The absorption of a small sphere of it in water has no strong, clear peak between 0.5 and 5 eV, but rises to 60 μm² per μm³ by 5 eV. The sphere's plasmon needs ε₁ near −3.5 and a small ε₂.", "From 5.19 eV to 5.59 eV, ε₁ is negative for one polarisation and positive for another, and that is the widest of several such stretches. But to count as hyperbolic it has to be larger in size than ε₂ in both, and no such range is 0.05 eV wide. Within that stretch it comes nearest at 5.34 eV, where ε is 0.38 + 7.2i across c and −0.44 + 8.2i along c."]}, "run_times": {"this_property": ["r²SCAN single point with independent-particle optics (10 atoms, 294 k-points, 147-point k-mesh for the optics, 170 bands, k·p interpolation between the k-points): 2.0 min on 4 vCPUs (AMD EPYC)."]}}